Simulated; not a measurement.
{"formula": "C7H7NO3S", "space_group": "P-1", "property": "spin–orbit splittings at the band edges", "method": {"name": "r²SCAN with spin–orbit coupling", "program": "dft", "known_error": "In our tests on 11 semiconductors with no atom heavier than tellurium, r²SCAN's split-off energies were typically 5% under the measured ones (in Carrier and Wei, arXiv:cond-mat/0403409), while its gaps are usually too narrow, and its spin splittings have had only one test against measurement (Sakano et al., arXiv:1205.3005)."}, "notes": ["The bands, and so the gap, were made self-consistent with spin–orbit coupling, with no atom moved.", "The crystal has an inversion, which with time reversal keeps every level twofold, so no band's spins are split.", "Coordinates of k are in the reciprocal axes of the conventional cell."], "caution": "The crystal's structure or ground state is in some doubt; see the notes after the results.", "structure": {"cell": {"a": 6.056, "b": 7.651, "c": 7.927, "alpha": 85.16, "beta": 88.26, "gamma": 86.58}, "sites": [["C", "2i", 0.073, 0.2441, 0.2687], ["C", "2i", 0.0889, 0.2907, 0.5619], ["C", "2i", 0.1135, 0.7826, 0.4025], ["C", "2i", 0.1314, 0.8279, 0.697], ["C", "2i", 0.1842, 0.3055, 0.3996], ["C", "2i", 0.2245, 0.8428, 0.5345], ["C", "2i", 0.3738, 0.7083, 0.9644], ["H", "2i", 0.1449, 0.2505, 0.1415], ["H", "2i", 0.1828, 0.7935, 0.2751], ["H", "2i", 0.2324, 0.6355, 0.0124], ["H", "2i", 0.342, 0.3641, 0.3795], ["H", "2i", 0.3813, 0.9021, 0.5101], ["H", "2i", 0.4686, 0.6354, 0.8718], ["H", "2i", 0.4749, 0.7397, 0.0677], ["O", "2i", 0.1234, 0.3422, 0.8425], ["O", "2i", 0.3842, 0.4216, 0.6645], ["O", "2i", 0.4655, 0.0063, 0.7841], ["N", "2i", 0.2071, 0.3556, 0.6989], ["S", "2i", 0.2713, 0.9165, 0.8648]], "relaxed_in": "r²SCAN+rVV10", "starting_structure": "a measured one from the Crystallography Open Database"}, "values": {"r²SCAN_gap_without_the_coupling_eV": 1.92, "r²SCAN_gap_with_the_coupling_eV": 1.92, "valence_top_at": "near k = (0.13, 0.17, −0.33)", "conduction_bottom_at": "near k = (−0.4, 0.33, 0.29)", "valence_spin_splitting_meV": 0, "valence_spin_splitting_coefficient_α_eV_Å": 0, "conduction_spin_splitting_meV": 0, "conduction_spin_splitting_coefficient_α_eV_Å": 0}, "ground_state": {"method": "r²SCAN+rVV10", "program": "dft", "energy_above_hull_meV_per_atom": 417, "magnetic_order": "none"}, "notes_on_the_results": {"notes": ["Without the coupling, neither edge is a threefold level that lies clear of the other bands, so no split-off energy is given.", "The remaining notes are on the crystal's structure and ground state.", "In our tests on crystals of molecules, so narrow a gap in r²SCAN+rVV10 was typically 25 to 40% narrower than HSE06's, which may itself be too narrow."]}, "run_times": {"this_property": ["r²SCAN single point, 2 runs (38 atoms): 5 s (36 k-points) and 10 s (108 k-points) on 16 vCPUs (AMD EPYC).", "r²SCAN single point with band energies, 3 runs (38 atoms, 36 k-points): from 8 s (bands at 45 k-points) to 14 s (bands at 112 k-points) on 16 vCPUs (AMD EPYC), summing to 32 s.", "r²SCAN+SOC single point with band energies (38 atoms, 36 k-points, with a search for the band edges over many further k-points): 24 s on 16 vCPUs (AMD EPYC).", "Together these used 19 vCPU-minutes."]}}